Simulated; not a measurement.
{"formula": "K2BeCl4", "space_group": "P2_1/m", "property": "relaxed structure and formation energy", "method": {"name": "r²SCAN+rVV10", "program": "dft"}, "notes": ["A learned potential took the relaxation's first steps, and DFT finished it. No distortion of lower symmetry was looked for, except any that an order of spins or orbitals brings, so the crystal may be unstable against one.", "The hull is built from a list of measured and predicted phases of these elements, in the same method. Most of those were relaxed by a learned potential and then loosely by DFT, which in a few left the potential's cell as it was.", "A label such as K1 counts that element's sites, in the structure's order.", "The formation energy is relative to bcc K, hcp Be and Cl₂ molecules.", "The gap of a halide in r²SCAN+rVV10 is typically 25 to 35% too narrow, by our tests."], "structure": {"cell": {"a": 6.373, "b": 6.702, "c": 8.732, "beta": 109.7}, "sites": [["K", "2e", 0.1764, 0.25, 0.4077], ["K", "2e", 0.3053, 0.25, 0.9679], ["Be", "2e", 0.6892, 0.25, 0.7787], ["Cl", "2e", 0.847, 0.25, 0.0274], ["Cl", "2e", 0.9078, 0.25, 0.6557], ["Cl", "4f", 0.5092, 0.5072, 0.2803]], "relaxed_in": "r²SCAN+rVV10", "before_relaxation": {"source": "a calculated one from the Open Quantum Materials Database", "space_group": "P2_1/m", "cell": {"a": 6.65, "b": 6.773, "c": 8.851, "beta": 107.94}, "sites": [["K", "2e", 0.2026, 0.25, 0.4255], ["K", "2e", 0.294, 0.25, 0.9612], ["Be", "2e", 0.7046, 0.25, 0.7859], ["Cl", "2e", 0.8501, 0.25, 0.0259], ["Cl", "2e", 0.9099, 0.25, 0.6556], ["Cl", "4f", 0.4896, 0.5109, 0.2705]]}}, "values": {"formation_energy_eV_per_atom": -2.11, "energy_above_hull_meV_per_atom": 0, "cohesive_energy_eV_per_atom": 3.68, "band_gap_eV": 6.26, "gap_is_direct": false, "least_direct_gap_eV": 6.29, "density_g_per_cm3": 2.17, "volume_Å3_per_atom": 25.08, "magnetic_order": "none", "dimensions_of_bonding": 3, "is_polar": false, "nearest_neighbours_Å": {"Be–Cl": 2.02, "K–Cl": 3.03}, "neighbours": {"K1": "8 Cl at 3.18 to 3.41 Å", "K2": "9 Cl at 3.03 to 3.49 Å and 1 Be at 3.38 Å", "Be": "4 Cl (2 at 2.02, 1 at 2.03 and 1 at 2.06 Å) [BeCl₄ tetrahedron]", "Cl1": "1 Be at 2.06 Å and 5 K at 3.13 to 3.49 Å", "Cl2": "1 Be at 2.03 Å and 4 K (1 at 3.03, 1 at 3.18 and 2 at 3.41 Å)", "Cl3": "1 Be at 2.02 Å and 4 K at 3.12 to 3.24 Å"}, "lowest_mixture_of_other_formulas": [{"formula": "K3BeCl5", "space_group": "I4/mcm", "share_of_atoms": 0.643, "formation_energy_eV_per_atom": -2.155, "structure_is_from": "Alexandria"}, {"formula": "KBeCl3", "space_group": "C2/m", "share_of_atoms": 0.357, "formation_energy_eV_per_atom": -1.99, "structure_is_from": "Alexandria"}], "energy_above_that_mixture_meV_per_atom": -13}, "measured": ["Measured on K2BeCl4 (phase not stated): formation enthalpy -1406.7 kJ/mol, or -2.0828 eV/atom (298 K).", "Measured on K2BeCl4 (phase not stated): formation enthalpy -1406.7 kJ/mol (298 K)."], "notes_on_the_results": {"notes": ["Another structure of this formula, one built by analogy in space group Pnma, lies 2 meV per atom below the crystal, which counts as a tie, and has nearly the same volume.", "No moments survive from a start with parallel spins.", "The band gap is indirect, from the zone-boundary point k = (0.5, 0, −0.5) to Γ. The least direct gap lies at Γ. Here k is in the reciprocal axes of the conventional cell."], "on_the_method": {"known_error": "On compounds with a large volume per atom in our tests, it missed measured formation enthalpies by 0.06 eV per atom and volumes by 1.7% on average. Its competing phases and elements may have used any of our builds. Put on one zero, their energies agreed within 0.13 meV per atom in nine of ten, but about one magnetic run in fifty ended in another state."}}, "run_times": {"relaxation_and_ground_state": ["The learned potential PET-MAD, first guess at the structure, which DFT may not use (14 atoms): 17 s on 4 vCPUs (AMD EPYC).", "r²SCAN+rVV10 single point (14 atoms, 24 k-points, spin-polarised): 21 s on 4 vCPUs (Intel Xeon).", "r²SCAN+rVV10 single point (14 atoms, 120 k-points): 10 s on 16 vCPUs (Intel Xeon).", "r²SCAN+rVV10 relaxation (14 atoms, 24 k-points, 6 steps): 7 s on 16 vCPUs (AMD EPYC).", "r²SCAN+rVV10 single point with band energies (14 atoms, 24 k-points, bands at 86 k-points): 8 s on 16 vCPUs (Intel Xeon).", "r²SCAN+rVV10 single point with band energies (14 atoms, 24 k-points, bands at 16 k-points): 14 s on 4 vCPUs (Intel Xeon).", "Together these used 10 vCPU-minutes."]}}